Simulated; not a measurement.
{"formula": "C8H10CoN4O6S2", "space_group": "P-1", "property": "refractive index and optical absorption", "method": {"name": "r²SCAN+rVV10 by independent particles, moved to HSE06's gap, without excitons, local fields, phonons or spin–orbit coupling", "program": "dft", "known_error": "We have no test on magnets, and in our tests on 54 other crystals with direct gaps over 1.2 eV, it missed the refractive index measured below the gap by 3% on average."}, "notes": ["The onsets share the error of HSE06's gap. In our tests on 44 magnetic insulators of 3d metals, HSE06 missed the measured gap, mostly an edge of absorption, by 0.7 eV on average, and was usually too wide.", "Coordinates of k are in the reciprocal axes of the conventional cell.", "The remaining notes are on the crystal's structure and ground state.", "Without a U, the gap in r²SCAN+rVV10 of a compound with moments on an open d shell can be several times too narrow.", "r²SCAN+rVV10 can choose the wrong magnetic order, or give one to a crystal that really has none."], "caution": "Some of these results are doubtful; see the notes after them.", "structure": {"cell": {"a": 6.889, "b": 6.9, "c": 7.219, "alpha": 91.38, "beta": 103.83, "gamma": 114.4}, "sites": [["Co", "1a", 0, 0, 0], ["C", "2i", 0.1071, 0.7993, 0.6533], ["C", "2i", 0.1831, 0.6519, 0.7285], ["C", "2i", 0.2617, 0.8003, 0.3849], ["C", "2i", 0.3112, 0.591, 0.6391], ["O", "2i", -0.0005, 0.8788, 0.7242], ["O", "2i", 0.2424, 0.2843, 0.9875], ["O", "2i", 0.4009, 0.4678, 0.702], ["N", "2i", 0.1486, 0.8643, 0.4808], ["N", "2i", 0.346, 0.6689, 0.4693], ["H", "2i", 0.089, 0.9688, 0.4151], ["H", "2i", 0.1531, 0.5937, 0.861], ["H", "2i", 0.2966, 0.3362, 0.8747], ["H", "2i", 0.362, 0.3648, 0.1031], ["H", "2i", 0.4388, 0.6198, 0.4032], ["S", "2i", 0.2997, 0.8821, 0.1728]], "relaxed_in": "r²SCAN+rVV10", "starting_structure": "a measured one from the Crystallography Open Database"}, "values": {"refractive_index_at_long_wavelengths": 1.81, "electronic_permittivity": 3.29, "refractive_index_at_589_nm": 1.85, "refractive_index_at_589_nm_by_polarisation": {"at 60° from b": 1.56, "at 29° from a": 1.96, "at 38° from c": 2.01}, "birefringence_at_long_wavelengths": 0.407, "birefringence_at_589_nm": 0.446, "abbe_number": 29, "onset_of_direct_absorption_at_1_per_μm_eV": 4.29, "onset_above_band_gap_eV": 0.6, "onset_of_direct_absorption_at_10_per_μm_eV": 5.08, "direct_absorption_at_589_nm_per_μm": 0, "efficiency_of_an_ideal_solar_cell_0.5_μm_thick_by_direct_absorption_percent": 0.1}, "ground_state": {"method": "r²SCAN+rVV10", "program": "dft", "energy_above_hull_meV_per_atom": 133, "magnetic_order": "ferromagnetic", "kind_of_order_is_decided_in_this_method": false}, "notes_on_the_results": {"notes": ["Every transition is moved up by 2.00 eV, which makes the least direct gap 3.79 eV, as in HSE06. The band gap in HSE06 is 3.69 eV, and without phonons nothing is absorbed between the two.", "The transition across r²SCAN+rVV10's least direct gap, at the zone-boundary point k = (0.5, −0.5, 0), is forbidden or nearly so: its Kane energy 2|p|²/m is under 0.01 eV. The first transition at that point whose mean Kane energy is 1 eV or more lies 1.29 eV higher.", "Direct absorption that is under 1 per μm, but can still matter in a thick piece, begins at the least direct gap of 3.79 eV.", "Some polarisation reaches 1 per μm at 3.84 eV, but from 3.89 to 4.20 eV none does, and only at 4.91 eV do they all. The first polarisation lies at 46° from c and the last at 48° from a, 75° apart. In between, the strongest absorption falls back to 0.01 per μm, at 3.97 eV.", "Up to 11 eV, the mean ε₂, smoothed, has peaks of 4.3 at 5.9 eV and 2.6 at 7.1 eV.", "The shift exceeds the gap that it corrects, so the strength of the absorption near the edge is uncertain. Where that absorption is strong, the index is uncertain too, even at long wavelengths. In a magnet one shift for all transitions is crude, and those within an ion's own shell, which colour many such crystals, are missing. Local fields would lower the index and the absorption most for light polarised perpendicular to its chains.", "A weaker band lies below the main absorption, and the onset at 1 per μm may be either's.", "The remaining notes are on the crystal's structure and ground state.", "The magnetic order is undecided, since the lowest states are too close to rank with confidence.", "The gap depends on the order: in r²SCAN+rVV10 and on the same k-points, another state, with opposed spins and no net moment, has a gap that is 0.06 eV wider."]}, "run_times": {"this_property": ["HSE06 single point with band energies (31 atoms, 3×3×3 k-mesh, bands at 8 k-points, spin-polarised): 88 s on 16 vCPUs (AMD EPYC).", "r²SCAN+rVV10 single point with independent-particle optics, 2 runs (31 atoms, 144 k-points, spin-polarised): 1.7 min (1 k-point for the optics, 46 empty bands) and 16 min (79 empty bands) on 16 vCPUs (AMD EPYC).", "Together these used 5.0 vCPU-hours."]}}